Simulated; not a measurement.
{"property": "core-level binding energies and their shifts (XPS)", "surface": "amorphous HfO₂ with 6.7 OH per nm²", "species": "HI (hydrogen iodide), after a reaction on the surface. It is split into I (bonded to the surface's Hf) and H (bonded to the surface's O). Within the adsorbate 1 I–H bond opened.", "structure_from": "r²SCAN+rVV10 in our DFT code relaxed it, after a search with a learned potential. That search was for the whole adsorbate and met this product on the way, so other products may lie lower, and the barrier to it wasn't calculated. In that functional it lies at -1.54 eV from the clean slab and the free adsorbate.", "series": ["Core levels of the products of the adsorption of the hydrogen halides on amorphous HfO₂ with 6.7 OH per nm², changing the halogen", "Core levels of the products of the adsorption of HI on hydroxylated amorphous oxides, changing the oxide"], "slab": "The slab was cut from a glass that the learned potential PET-MAD-S 1.6 quenched from the melt, and that r²SCAN+rVV10 relaxed to zero stress. Its lower part is held, and carries three split water molecules. That potential placed the water, and annealed the slab, and r²SCAN+rVV10 then chose among several forms. Here its cell has 63 O, 28 Hf, 15 H and I in all, on 1.19 nm², which makes 0.84 of the added species per nm². This is one patch of 1.2 nm² of one glass, whose sites differ from each other and from other patches'.", "definition": "A binding energy is the energy that takes one electron out of that atom's core shell, with the other electrons relaxed and the nuclei held, as in the main line of an X-ray photoelectron spectrum (XPS). It counts from the clean face's vacuum level, with the substrate's own lines held where they are on the clean face, as spectra are aligned in practice. A measured spectrum counts from the sample's Fermi level, and so lies several eV lower, so it's the distances between the lines here, the substrate's included, that compare with one. A shift is this line less the other, so that a positive one is a higher binding energy. Its initial-state part is the change in the depth of the shell's Kohn–Sham level without a hole, and its final-state part is the rest, which is negative where the hole is better screened. Satellites, multiplets and vibrations are left out.", "method": "Plane-wave PAW DFT in VASP 6.6.1, in r²SCAN, HSE06 and PBEsol, all on that one structure, with a cutoff of 450 eV, real-space projectors, Gaussian smearing of 0.05 eV, the Γ point, and the Coulomb kernel cut off across the vacuum. The PAW files are O, Hf_sv_GW, H and I. Each energy is the difference of two self-consistent total energies, with and without the hole (ΔSCF). The hole is spherical and has no spin, and the rest of the core is frozen. The runs have no spin. The electron leaves the slab. Our own classical correction turns the thin slab, with a hole in every cell, into a thick solid with one hole. It treats the hole as a charge in a layered dielectric (after Komsa and Pasquarello, Phys. Rev. Lett. 110, 095505, 2013), whose permittivity is the slab's own answer to a field in r²SCAN. With a hole the bands' fillings are held, with few or no empty bands, so VASP's warnings of too few bands and of their order are expected. The energy is minimised until a step gains under 3 meV, or for at most 16 steps (twice, if those still gain over 30), in PBEsol from the ground state's orbitals, and then in each other functional from the last one's. That aims at the state which grows out of the ground state, though where the hole pulls an empty level down, electrons can drift into it. Charges are Bader's, from critic2, and count the hole's own. They're only a rough guide to a shift, since a hole makes its atom's basin swell, and the border between two atoms of one element moves easily. So a species' gain of Bader electrons overstates what the hole draws from the slab, most of all where its atom is bonded to the surface. A bond here is a distance within about 0.4 Å of the sum of two covalent radii.", "scale": "The calculation gives only differences, so each functional is made to match one measured line of each element, which no shift depends on: I 3d5/2 at 627.56 eV in HI gas (as given by Beach, 1985); Hf 4f7/2 at 14.2 eV from the Fermi level in hafnium (as given by the X-Ray Data Booklet), with HSE06 made to match r²SCAN on HfCl4 gas instead; O 1s at 539.9 eV in H2O gas (as given by Ozaki et al., 2016). ", "known_errors": "Our lab check was on OH, water and small molecules on oxides, half of them on TiO₂. r²SCAN missed 14 measured shifts between two lines of one element in one sample by 0.30 eV on average, or 11% of their mean size (HSE06 by 0.31 eV and PBEsol by 0.29 eV), and by 1.1 at most, and had the right sign in 14 of the 14 of 0.2 eV or more. It missed 4 distances between lines of unlike elements by 0.34 eV on average, or 0.16% (HSE06 by 0.26 eV and PBEsol by 0.53 eV), and by 0.5 at most. That met our own marks. It had no case like this one, with such a species on this sort of substrate, so these values' errors may be larger. A transition metal's own line in a compound is less sure: r²SCAN missed 6 measured shifts of Ti, Cr, Fe and Co between gases by 0.45 eV on average, or 18% (HSE06 by 0.30 eV). The scale of Hf is set in a metallic crystal, and carries over to other materials less well. On such scales r²SCAN's binding energies of gases were off from measurements by -0.1 to +0.1 eV for Sn, -1.2 to -0.3 eV for Ti, -1.1 to -0.3 eV for Cr, +0.3 to +0.4 eV for Fe and +0.2 to +0.9 eV for Co (at most 0.3%), and no other element was tested. A distance between such a line and another element's has that error too, and shifts between like compounds should be surer. On the molecules by which we chose the PAW files, r²SCAN's shifts differed on average from those of all-electron PySCF, whose whole core relaxes, by 0.05 eV for I (1%; 3 molecules; 0.32 eV in the final-state part alone), 0.04 eV for Hf (2%; 3 molecules; 0.25 eV in the final-state part alone) and 0.03 eV for O (2%; 8 molecules; 0.05 eV in the final-state part alone). In tests on a few insulators and semiconductors, a line moved by 0.03 eV on average and 0.16 at most with the holes twice as far apart, at the same coverage (21 holes, in PBEsol); by 0.03 eV on average and 0.10 at most with a thicker slab (9 holes, in PBEsol); by 0.01 eV on average and 0.08 at most with a finer k-mesh (15 holes, in PBEsol); by 0.03 eV on average and 0.13 at most with a cutoff of 600 eV and exact projectors (9 holes, in r²SCAN). Between our thin slabs of one compound, the distance of the substrate's own lines from each other varies by up to about 0.4 eV (0.7 in SrTiO₃). No shift of a surface species from a free molecule was checked against measurements, and such a one also has the error of the face's vacuum level. The lines are for this coverage, and include the field of the species in the other cells. In three PBEsol tests outside metals, a quarter of the coverage moved a line by 0.14 to 0.37 eV, or 14 to 27% of the species' change to the vacuum level. A line also depends on its structure: bonds 0.02 Å shorter moved one molecule's Hf 4f by 0.22 eV.", "substrate": {"about": "Its own lines are of a hole on one atom near the clean slab's middle, which is only 6 Å under its outermost atoms, moved by their initial-state shifts to the mean of that element's atoms there.", "binding_energy_eV": {"Hf 4f7/2": {"r²SCAN": 20.53, "HSE06": 20.5, "PBEsol": 20.19}, "O 1s": {"r²SCAN": 534.35, "HSE06": 534.35, "PBEsol": 534.51}}, "standard_deviation_of_those_atoms'_levels_in_r²SCAN_eV": {"Hf": 0.2, "O": 0.3}, "electronic_permittivity_in_the_slab's_middle_in_r²SCAN": 4.4, "change_of_the_vacuum_level_from_the_clean_face's_in_r²SCAN_eV": 0.64}, "lines": [{"line": "I 3d5/2", "atom": "I1", "which_is": "I, bonded to Hf of the surface", "atoms_like_it_with_itself": 1, "bond_lengths_ang": {"surface Hf": [3.1]}, "hydrogen_bonds": ["accepted from O, 2.88 Å from the H"], "height_over_the_clean_face's_outermost_heavy_atom_ang": -0.9, "binding_energy_eV": {"r²SCAN": 622.89, "HSE06": 622.9, "PBEsol": 622.95}, "shifts": [{"from": "free HI's I bonded to H", "eV": {"r²SCAN": -4.67, "HSE06": -4.66, "PBEsol": -4.61}, "initial-state_part_in_r²SCAN_eV": -2.53, "final-state_part_in_r²SCAN_eV": -2.14}], "in_r²SCAN": {"bader_charge_without_and_with_the_hole_e": [-0.73, 0.05], "species'_gain_of_bader_electrons_with_the_hole": 0.22, "correction_for_the_hole's_images_already_included_eV": 2.66}}, {"line": "Hf 4f7/2", "atom": "Hf2", "which_is": "surface Hf bonded to 6 O, and to I of the species", "atoms_like_it_with_itself": 1, "bond_lengths_ang": {"O": [2.02, 2.08, 2.09, 2.09, 2.22, 2.33], "species I": [3.1]}, "height_over_the_clean_face's_outermost_heavy_atom_ang": -3.2, "binding_energy_eV": {"r²SCAN": 20.77, "HSE06": 20.75, "PBEsol": 20.41}, "shifts": [{"from": "the substrate's own line", "eV": {"r²SCAN": 0.24, "HSE06": 0.25, "PBEsol": 0.22}, "initial-state_part_in_r²SCAN_eV": 0.28, "final-state_part_in_r²SCAN_eV": -0.04}], "in_r²SCAN": {"bader_charge_without_and_with_the_hole_e": [2.6, 2.69], "correction_for_the_hole's_images_already_included_eV": 2.4}}, {"line": "O 1s", "atom": "O3", "which_is": "surface O bonded to H and 3 Hf", "atoms_like_it_with_itself": 1, "bond_lengths_ang": {"H": [0.97], "Hf": [2.23, 2.26, 2.54]}, "height_over_the_clean_face's_outermost_heavy_atom_ang": -3.2, "binding_energy_eV": {"r²SCAN": 536.69, "HSE06": 536.7, "PBEsol": 536.64}, "shifts": [{"from": "the substrate's own line", "eV": {"r²SCAN": 2.34, "HSE06": 2.35, "PBEsol": 2.12}, "initial-state_part_in_r²SCAN_eV": 1.43, "final-state_part_in_r²SCAN_eV": 0.91}], "in_r²SCAN": {"bader_charge_without_and_with_the_hole_e": [-1.36, null], "correction_for_the_hole's_images_already_included_eV": 2.39}}], "agreement_of_the_functionals": {"shifts_whose_sign_they_agree_on": 3, "shifts_whose_sign_they_disagree_on": 0, "their_mean_span": "0.11 eV, or 4% of the shifts' mean size"}, "clean_face's_top_atoms'_binding_energies_in_r²SCAN_eV": ["O bonded to H and 2 Hf, 2.6 Å deep: 535.39", "O bonded to H and 2 Hf, 1.3 Å deep: 536.52", "Hf bonded to 6 O, 3.3 Å deep: 20.79", "O bonded to H and Hf, 1.5 Å deep: 535.20", "Hf bonded to 7 O, 3.3 Å deep: 20.74", "O bonded to 3 Hf, 3.4 Å deep: 534.43", "O bonded to 4 Hf, 3.5 Å deep: 533.94", "O bonded to 4 Hf, 3.2 Å deep: 534.44"], "structure": {"about": "In Å, with z along the outward normal. The atoms with lines are numbered, and the rest of the species and the slab's nearest atoms follow.", "cell_ang": [[11.045, 0.0, 0.0], [-0.301, 10.819, 0.0], [0.0, 0.0, 24.0]], "atoms": ["I1 0.00 0.00 0.00", "Hf2 -0.94 -1.86 -2.29", "O3 3.60 -0.82 -2.24", "H 3.39 -1.05 -1.33", "O -1.85 -2.43 -4.00", "O 1.08 -2.37 -2.23", "O -0.04 -0.37 -3.43", "O -2.54 -2.22 -0.99", "O -2.38 -0.19 -2.56", "Hf 1.85 -1.00 -3.60", "Hf 4.05 1.39 -2.44", "O -0.61 -4.13 -2.69", "Hf 4.79 -2.97 -2.87", "O 2.13 1.09 -3.35", "H -2.65 -3.14 -0.69", "O 5.53 -2.20 -0.93", "O 2.96 -2.96 -3.81", "O -5.06 0.71 -2.63", "H -2.74 0.89 0.10", "O 3.24 -0.58 -5.11", "H 5.12 -2.42 -0.09", "O 4.71 1.40 -0.38", "O -4.48 -1.94 -3.09", "Hf -4.02 -0.69 -1.58", "Hf -1.40 1.08 -3.95", "Hf -1.19 -4.19 -4.78", "O 3.48 -4.28 -1.69"]}, "run_times": ["the ground state of a slab in VASP, in PBEsol and then r²SCAN and then HSE06, with its answer to a field (107 atoms): 1,553 s on 16 vCPUs (AMD EPYC).", "a core hole of a slab in VASP, in PBEsol and then r²SCAN and then HSE06, 3 runs (107 atoms): 1,106 to 1,541 s each on 16 vCPUs (AMD EPYC, Intel Xeon)."]}